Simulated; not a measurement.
{"formula": "Na2BeGeS4", "space_group": "I-4", "property": "effective masses", "method": {"name": "r²SCAN without spin–orbit coupling or phonons, as the bare bands' conductivity masses, averaged over each edge's carriers at 300 K", "program": "The DFT code and BoltzTraP2 26.3.1", "known_error": "In our tests against HSE06 with spin–orbit coupling, r²SCAN's mean masses were 8% off for the electrons of 12 semiconductors and 13% off for the holes of nine, which were mostly too light."}, "notes": ["A carrier's mass is the harmonic mean over directions.", "The distance to the next band is the least at one k-point, among the states within 0.1 eV of the edge.", "Coordinates of k are in the reciprocal axes of the conventional cell.", "The remaining notes are on the crystal's structure and ground state.", "The gap in r²SCAN is typically 20 to 30% too narrow, by our tests."], "structure": {"cell": {"a": 6.226, "c": 8.548}, "sites": [["Na", "2a", 0, 0, 0], ["Na", "2c", 0, 0.5, 0.25], ["Be", "2b", 0, 0, 0.5], ["Ge", "2d", 0, 0.5, 0.75], ["S", "8g", 0.1717, 0.2476, 0.6147]], "relaxed_in": "r²SCAN", "starting_structure": "a calculated one from the Alexandria database"}, "values": {"electron_mass_mₑ": 2.1, "electron_masses_by_direction_mₑ": {"in the ab plane": 3.9, "along c": 1.1}, "electron_density_of_states_mass_mₑ": 2.8, "effective_density_of_conduction_states_at_300_K_per_cm3": 1.2e+20, "conduction_bottom_at": "zone-boundary point k = (0, 0, 1)", "distance_to_the_next_conduction_band_eV": 1.31, "hole_mass_mₑ": 0.82, "hole_masses_by_direction_mₑ": {"in the ab plane": 1.2, "along c": 0.51}, "hole_density_of_states_mass_mₑ": 0.81, "effective_density_of_valence_states_at_300_K_per_cm3": 1.8e+19, "valence_top_at": "Γ", "distance_to_the_next_valence_band_eV": 0.48}, "ground_state": {"method": "r²SCAN", "program": "dft", "energy_above_hull_meV_per_atom": 18, "magnetic_order": "none"}, "run_times": {"this_property": ["r²SCAN single point with band energies, 2 runs (8 atoms, 4×4×4 k-mesh): 8 s (bands at 52 k-points) and 8 s (bands at 24 k-points) on 4 vCPUs (Intel Xeon).", "r²SCAN single point with band energies, 4 runs (8 atoms, 4×4×4 k-mesh): from 6 s (bands at 320 k-points) to 9 s (bands at 293 k-points) on 16 vCPUs, summing to 30 s.", "BoltzTraP2, band interpolation and Boltzmann transport (8 atoms, 3 bands, 568 irreducible k-points): 26 s on 4 vCPUs (Intel Xeon).", "Together these used 11 vCPU-minutes."]}}